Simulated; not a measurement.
{"formula": "LiCl2F8", "space_group": "C2/c", "property": "Bader charges", "method": {"name": "r²SCAN+rVV10, with Bader's analysis of the density", "program": "our DFT code", "known_error": "In our tests on over 100 crystals, our DFT code's and VASP's mean charges of an element differed by 0.01 e in the median, and by about 0.3 e at most, in perchlorates, where our DFT code's match a calculation with all the electrons."}, "notes": ["Sites are numbered by element in the order of the structure's list, and are given only where an element's atoms differ by 0.05 e or more.", "A Bader charge is not an oxidation state: in a salt it's usually smaller, and in an alloy it also counts how the atoms share the space.", "Our own script averages the atoms' charges, and gives any maximum of the density on a bond between two like atoms of a non-metal or metalloid to those atoms.", "Electrons between the atoms, as in an electride, count as an atom's unless the density has a maximum there.", "The remaining notes are on the crystal's structure and ground state.", "Without a U, r²SCAN+rVV10 can turn an insulating oxide or halide with moments into a metal.", "r²SCAN+rVV10 can give a metal moments that are too large, or that the real one lacks, and can choose the wrong order."], "caution": "The crystal's structure or ground state is in some doubt; see the notes after the results.", "values": {"mean_charges_e": {"Li": 0.93, "Cl": 1.43, "F": -0.47}, "charges_of_unlike_sites_e": {"F1": -0.46, "F2": -0.53, "F3": -0.4, "F4": -0.5}, "mean_basin_volumes_Å3": {"Li": 3.2, "Cl": 12.5, "F": 14.3}}, "structure": {"cell": {"a": 12.478, "b": 5.284, "c": 10.463, "beta": 123.81}, "sites": [["Li", "4e", 0, 0.0309, 0.25], ["Cl", "8f", 0.1343, 0.1926, 0.105], ["F", "8f", 0.1051, 0.3472, 0.2314], ["F", "8f", 0.1101, 0.108, 0.6789], ["F", "8f", 0.1358, 0.4702, 0.0281], ["F", "8f", 0.1463, 0.0211, 0.9647]], "relaxed_in": "r²SCAN+rVV10", "starting_structure": "a calculated one from the Alexandria database"}, "ground_state": {"method": "r²SCAN+rVV10", "program": "our DFT code", "energy_above_hull_meV_per_atom": 91, "magnetic_order": "ferromagnetic", "kind_of_order_is_decided_in_this_method": false}, "notes_on_the_results": {"notes": ["The remaining notes are on the crystal's structure and ground state.", "The crystal's relaxation moved far from the starting structure.", "Started from a learned potential's guess instead, DFT relaxes the crystal into another form, with space group C2/m and 12.70 Å³ per atom, which is 23 meV per atom lower, and which the energy above the hull doesn't count.", "The magnetic order is undecided, since a rougher run with opposed spins, which are slight within the atomic spheres, ended near or below parallel spins and wasn't followed up.", "The ground state's Fermi level lies about 0.4 eV below a gap of about 3.7 eV, with 2 holes between them for every 22 atoms."]}, "run_times": {"this_property": ["Our DFT code, r²SCAN+rVV10 single point with Bader charges (22 atoms, 320 k-points, spin-polarised): 80 s on 16 vCPUs (Intel Xeon)."]}}